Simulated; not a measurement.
{"formula": "TiSnGeO6", "space_group": "P-31c", "property": "Mössbauer parameters", "of": {"nucleus": "119Sn"}, "method": {"name": "r²SCAN", "program": "dft", "known_error": "In our tests its isomer shifts missed 27 measured ones by 0.12 mm/s on average, and its splittings were typically a quarter off, and too large for tin(II)."}, "notes": ["The parameters are for atoms at rest. Velocities are for the γ ray of 23.87 keV. The splitting has the sign of eQVzz, for the excited level's tabulated quadrupole moment Q of −132 mb (Stone, IAEA, INDC(NDS)-0833, 2021).", "The isomer shift is against CaSnO₃ or SnO₂, from the density at the nucleus by a straight line that is fitted to the measured shifts of 27 sites. How well it ranks similar crystals hasn't been tested.", "Spin–orbit coupling is left out, which can move the gradients at and beside Sn. In our tests it moved some heavy elements' by next to nothing, and Bi's in Bi₂Se₃ by over half.", "The remaining notes are on the crystal's structure and ground state.", "The gap in r²SCAN is typically 20 to 30% too narrow, by our tests."], "structure": {"cell": {"a": 4.95, "c": 8.871}, "sites": [["Ti", "2c", "1/3", "2/3", 0.25], ["Sn", "2b", 0, 0, 0], ["Ge", "2d", "2/3", "1/3", 0.25], ["O", "12i", 0.0093, 0.3528, 0.6331]], "relaxed_in": "r²SCAN", "starting_structure": "a calculated one from the Alexandria database"}, "values": {"sites": {"Sn": {"isomer_shift_mm_per_s": 0.02, "quadrupole_splitting_mm_per_s": 0.1, "Vzz_1e21_V_per_m2": -1.15, "asymmetry": 0, "Vzz_axis": "along c"}}}, "ground_state": {"method": "r²SCAN", "program": "dft", "energy_above_hull_meV_per_atom": 63, "magnetic_order": "none"}, "notes_on_the_results": {"notes": ["By Löwdin's projections, Sn's valence shell holds 0.82 s and 1.41 p electrons, of which the p orbital along the axis of Vzz holds 0.48 electrons, and the two across it 0.47 each on average. These counts move charge from anions to cations, so they compare only between sites with like neighbours, and to about 0.03 electron. In our tests an imbalance of under 0.2 electron followed the gradient poorly. In a few test crystals an s electron was worth about +3.6 mm/s of shift, and a p electron −0.4."]}, "run_times": {"this_property": ["r²SCAN single point with electric field gradients (18 atoms, 320 k-points): 13 s on 4 vCPUs (AMD EPYC).", "r²SCAN single point (18 atoms, 320 k-points): 19 s on 4 vCPUs (AMD EPYC).", "Together these used 2.1 vCPU-minutes."]}}